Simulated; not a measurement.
{"formula": "Sr2HfO4", "space_group": "P4_2/ncm", "property": "band gap", "method": {"name": "HSE06, without phonons or spin–orbit coupling, but for the values that name the coupling", "program": "dft"}, "notes": ["HSE06's band edges were sought on its k-mesh, at points where the ground state's bands lie at or near their edges, and where its own levels pointed to a narrower gap. So a place that symmetry doesn't fix is usually taken from those bands, and is only rough.", "The change that spin–orbit coupling makes to the gap is from HSE06 made self-consistent with it.", "Coordinates of k are in the reciprocal axes of the conventional cell."], "values": {"band_gap_eV": 5.42, "gap_type": "indirect", "valence_top_at": "near k = (0.28, 0.28, 0.5)", "conduction_bottom_at": "Γ", "least_direct_gap_eV": 5.48, "least_direct_gap_at": "Γ", "band_gap_with_spin_orbit_eV": 5.41, "least_direct_gap_with_spin_orbit_eV": 5.45}, "structure": {"origin_choice": 2, "cell": {"a": 5.821, "c": 12.575}, "sites": [["Sr", "8i", 0.0139, 0.0139, 0.1483], ["Hf", "4c", 0, 0, 0.5], ["O", "4a", 0.75, 0.25, 0], ["O", "4e", 0.25, 0.25, 0.4736], ["O", "8i", 0.0444, 0.0444, 0.6636]], "relaxed_in": "r²SCAN", "starting_structure": "a calculated one from the Materials Project"}, "ground_state": {"method": "r²SCAN", "program": "dft", "energy_above_hull_meV_per_atom": 11, "band_gap_eV": 4.38, "band_gap_with_spin_orbit_eV": 4.37, "magnetic_order": "none"}, "notes_on_the_results": {"on_the_method": {"known_error": "In our tests on crystals other than halides to which it gave 4 to 6 eV, HSE06 missed 14 measured band gaps by 0.4 eV on average, nearly always too narrow, and 28 edges of absorption by as much, either way."}}, "run_times": {"this_property": ["HSE06 single point with band energies, 2 runs (28 atoms, bands at 1 k-point): 20 s (16 k-points) and 25 s (8 k-points) on 16 vCPUs.", "HSE06+SOC single point with band energies (28 atoms, 8 k-points, bands at 1 k-point): 1.7 min on 32 vCPUs (AMD EPYC).", "Together these used 66 vCPU-minutes."]}}